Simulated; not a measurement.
{"property": "migration barrier of a dopant or an impurity", "host": "ZrN", "host_structure": "rock-salt", "guest": "O", "defect": "O on a site of N, paired with a vacancy of N", "definition": "The highest point of the lowest path that was found on which the guest can travel without end in at least one direction, counted from the defect's lowest form (a form is a relaxed local minimum). As for diffusion in equilibrium, the path needn't pass through that form, though a guest that starts there has to get out of it first. Only paths on which the vacancy stays within 4.6 Å of the guest's site count, so the path has any way that the vacancy needs round the guest as well as their exchange. At most one host atom may be on a site of another element, and it has to stay near the guest. It leaves out the energy to form the vacancy.", "method": "Plane-wave PAW DFT in our DFT code, on the host's r²SCAN lattice, with the supercell fixed and all atoms free. Forms were relaxed from many starts and joined by climbing-image elastic bands, in r²SCAN at 420 eV, in 128 sites with 2×2×2 k-points. In all it took 31 relaxations and 32 bands in r²SCAN. r²SCAN's barrier is from single points on the deciding structures, at 520 eV with 4×4×4 k-points. It has no spin polarisation. There is no zero-point, thermal, spin–orbit or added dispersion term.", "known_errors": "r²SCAN missed 10 measured activation energies of solutes in Cu and Al by 0.23 eV on average (at worst 0.56 too low). No other host was checked. The search can miss a lower form or path. A second one, with other random starts and twice the effort, moved 3 of 97 barriers by over 0.1 eV. VASP, on the same structures, came within 0.02 eV of 18 r²SCAN barriers of closed-shell defects in hosts with a gap, on average, and 0.11 at worst.", "migration_barrier_eV": {"r2SCAN": 3.55}, "r2SCAN_barrier_is_for_travel": "in all three dimensions", "highest_hop_in_which_the_guest_moves": {"top_over_the_lowest_form_eV": {"r2SCAN": 2.17}, "top_over_its_own_lower_end_in_r2SCAN_as_relaxed_eV": 2.16}, "directions": {"about": "These are r²SCAN's as relaxed, and those by extent count from form A. Directions and planes are in the conventional cell, and stand for their equivalents, which together may span more dimensions than one path does. All but the lowest had a lighter search, and so are upper bounds.", "r2SCAN_barriers_by_extent_of_travel_eV": {"in all three dimensions": 3.59}}, "path": {"about": "Structures and energies here are r²SCAN's as relaxed, before the final single points, and energies count from form A. A letter stands for all of a form's copies by symmetry, and a hop may be taken either way. Up to five of the lowest forms are listed, with those on the path. Other atoms than those named may lie well off their sites.", "forms": {"A": {"r2SCAN_energy_eV": 0.0, "is": "O on a site of N, with a site of N empty 3.2 Å from its own. Nearest to the guest are 6 Zr at 2.33 to 2.37 Å."}, "B": {"r2SCAN_energy_eV": 0.09, "is": "O on a site of N, with a site of N empty 4.6 Å from its own. Nearest to the guest are 6 Zr at 2.34 to 2.36 Å."}, "C": {"r2SCAN_energy_eV": 1.73, "is": "O between the sites, which leaves two sites empty, 3.2 Å apart. Nearest to the guest are 4 Zr at 1.98 to 2.11 Å and 2 N at 2.38 Å."}, "D": {"r2SCAN_energy_eV": 3.36, "is": "O on a site of N, with a site of N empty 3.2 Å from its own. Nearest to the guest are 6 Zr at 2.27 to 2.41 Å."}, "E": {"r2SCAN_energy_eV": 3.38, "is": "O on a site of N, with a site of N empty 3.2 Å from its own. Nearest to the guest are 6 Zr at 2.29 to 2.38 Å."}}, "hops": [{"hop": 1, "between": ["A", "E"], "largest_moves": "N by 1.8 Å", "r2SCAN_energies_along_it_eV": [0.0, 0.86, 2.7, 3.59, 3.47, 3.38], "is_the_highest": true}, {"hop": 2, "between": ["A", "C"], "largest_moves": "O by 1.9 Å", "r2SCAN_energies_along_it_eV": [0.0, 0.46, 1.59, 2.16, 1.92, 1.73]}], "a_sequence_of_hops_that_repeats": [1, 1, 2, 2], "at_the_highest_saddle": "Nearest to the guest are 6 Zr at 2.31 to 2.36 Å."}, "r2SCAN_as_relaxed_by_sites_in_the_supercell_eV": {"128": 3.59}, "structures": {"about": "The cells are the host's r²SCAN ones. The atoms are those within 4.5 Å of the guest, in Å from it, as r²SCAN relaxed them. The saddle needn't lie beside the lowest form.", "space_group": "Fm-3m (225)", "conventional_cell_ang": [[4.586, 0.0, 0.0], [0.0, 4.586, 0.0], [0.0, 0.0, 4.586]], "supercell_ang": [[0.0, 9.172, 9.172], [9.172, 0.0, 9.172], [9.172, 9.172, 0.0]], "lowest_form": ["O 0.00 0.00 0.00", "Zr 0.03 -2.33 0.00", "Zr -2.33 0.03 0.00", "Zr 0.03 0.03 -2.36", "Zr 0.03 0.03 2.36", "Zr 2.36 0.00 0.00", "Zr 0.00 2.37 0.00", "N -2.26 -2.26 0.00", "N 0.03 -2.26 -2.28", "N -2.26 0.03 -2.28", "N 0.02 -2.26 2.29", "N -2.26 0.02 2.29", "N 2.32 -2.28 0.00", "N -2.28 2.32 0.00", "N 0.02 2.31 2.29", "N 2.31 0.02 2.29", "N 2.31 0.02 -2.29", "N 0.02 2.31 -2.29", "Zr -2.26 -2.26 2.29", "Zr -2.27 -2.27 -2.29", "Zr 2.32 -2.25 -2.28", "Zr -2.25 2.32 -2.28", "Zr 2.31 -2.26 2.28", "Zr -2.26 2.31 2.28", "Zr 2.31 2.31 -2.32", "Zr 2.32 2.32 2.32"], "highest_saddle": ["O 0.00 0.00 0.00", "Zr -0.16 2.29 -0.16", "Zr 0.00 -2.32 0.01", "Zr 0.00 0.02 2.35", "Zr -2.36 0.03 0.02", "Zr -0.01 0.02 -2.36", "Zr 2.36 -0.03 -0.01", "N -0.01 -2.25 2.30", "N -0.01 -2.27 -2.28", "N 2.28 -2.28 0.01", "N 2.27 0.00 -2.30", "N 2.29 0.02 2.29", "N -2.30 -2.27 0.01", "N -2.30 0.00 -2.29", "N -2.31 0.00 2.29", "N 0.91 2.87 1.38", "N -0.04 2.31 -2.38", "N -2.37 2.32 -0.02", "Zr 2.29 -2.26 -2.27", "Zr 2.28 -2.25 2.30", "Zr -2.29 -2.25 2.29", "Zr -2.31 -2.29 -2.29", "Zr 2.28 2.30 -2.33", "Zr -2.32 2.31 -2.31", "Zr -2.36 2.29 2.30", "Zr 2.44 2.28 2.45"]}, "warnings_in_any_run_including_those_set_aside": {"cutoff_below_recommended": "The cutoff of 420 eV is below the recommended 500 eV.", "neb_end_point": "The last end point has a residual force of 0.107 eV/Å, so the barrier from this end point is underestimated.", "changed_orbitals": "An atom's p, d or f electrons moved to other orbitals or atoms between two SCF runs."}, "run_times": ["a stretch of the search, which is many r²SCAN relaxations and elastic bands, in our DFT code, 5 runs (127 atoms): 1,178 to 6,258 s each on 16 vCPUs (AMD EPYC).", "r²SCAN single point, at the higher cutoff and on the finer mesh, in our DFT code, 6 runs (127 atoms): 360 to 478 s each on 16 vCPUs (AMD EPYC)."]}